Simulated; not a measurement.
{"formula": "BaEuMgTe3", "space_group": "Cmcm", "property": "magnetic ground state among collinear orders", "method": {"name": "r²SCAN+rVV10", "program": "dft", "known_error": "On compounds whose moments are Eu's in our tests, it told rightly whether a magnet has a net moment or is an antiferromagnet in 40 of 65, gave a net moment to 25 of the 51 antiferromagnets, and gave moments to all 6 that have no magnetic order. Its competing phases and elements may have used any of our builds. Put on one zero, their energies agreed within 0.13 meV per atom in nine of ten, but about one magnetic run in fifty ended in another state."}, "notes": ["The moments are spins alone, and a site's is that within a sphere whose radius is about 0.4 of its atom's shortest bond.", "The values with spin–orbit coupling rest on a further run, with no atom moved and the spins started along c. All the others leave it out.", "The polarisation is averaged over about 0.1 eV.", "r²SCAN can make the volume of a compound of divalent Eu 5% too small."], "caution": "Some of these results are doubtful; see the notes after them.", "values": {"magnetic_order": "ferromagnetic", "kind_of_order_is_decided_in_this_method": false, "net_moment_μB_per_formula_unit": 7.0, "magnetisation_T": 0.38, "site_moments_μB": {"Eu": 6.89}, "spin_polarisation_at_fermi_level_percent": 93, "with_spin_orbit": {"sizes_of_spin_moments_μB": {"Eu": 6.86}, "net_spin_moment_μB_per_formula_unit": 6.98}, "without_it_on_the_same_k_points": {"sizes_of_spin_moments_μB": {"Eu": 6.9}, "net_spin_moment_μB_per_formula_unit": 7.0}, "list_of_orders": [{"order": "parallel spins", "energy_meV_per_magnetic_atom": 0}, {"order": "spins opposed in none of the Eu–Eu pairs at 4.63 Å, none at 6.02 Å and all at 7.95 Å", "energy_meV_per_magnetic_atom": 0.4}, {"order": "spins opposed in none of the Eu–Eu pairs at 4.63 Å, half at 6.02 Å and none at 7.95 Å", "energy_meV_per_magnetic_atom": 0.6}, {"order": "spins opposed in none of the Eu–Eu pairs at 4.63 Å, half at 6.02 Å and all at 7.95 Å", "energy_meV_per_magnetic_atom": 0.7}, {"order": "spins opposed in all of the Eu–Eu pairs at 4.63 Å, none at 6.02 Å and half at 7.95 Å", "energy_meV_per_magnetic_atom": 3.7}]}, "structure": {"cell": {"a": 4.635, "b": 15.219, "c": 12.042}, "sites": [["Ba", "4c", 0, 0.2474, 0.25], ["Eu", "4a", 0, 0, 0], ["Mg", "4c", 0, 0.53, 0.25], ["Te", "4c", 0, 0.9216, 0.25], ["Te", "8f", 0, 0.3585, 0.5691]], "relaxed_in": "r²SCAN+rVV10", "starting_structure": "a calculated one from the Open Quantum Materials Database"}, "ground_state": {"method": "r²SCAN+rVV10", "program": "dft", "energy_above_hull_meV_per_atom": 37}, "notes_on_the_results": {"notes": ["By their coarse meshes of k-points, the list's energies can be several meV off.", "The magnetic order is undecided, since the lowest states are too close to rank with confidence. One of them has opposed spins and no net moment, and the values are for another.", "This is the lowest state found from nine collinear starts. The list's distances and energies, per Eu, are from rougher runs with fewer k-points, on the structure relaxed from parallel spins. With the full k-points, and relaxed only where that promised a gain, the best other state lies 0.3 meV per Eu higher. The list leaves out further states, from +0.9 up.", "The minority spin has a gap of 1.94 eV, with the Fermi level within 0.05 eV of its upper edge. r²SCAN puts europium's filled 4f states too high, which often closes a gap, and then makes its magnetic order and spin polarisation unreliable. In that functional the crystal's electrons nearly fill whole bands, so the real one may well be a semiconductor.", "Spin–orbit coupling takes the ground state's density of states at the Fermi level from 0.05 to 0.00 per eV per atom.", "r²SCAN+rVV10 can choose the wrong magnetic order in a metal."]}}